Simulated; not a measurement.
{"material": "amorphous Zr₅₁P₂₀Ta₁₉Cu₁₀", "nominal_atomic_percent": {"Cu": 10.0, "P": 20.0, "Ta": 19.0, "Zr": 51.0}, "how_its_cells_were_made": "The learned potential PET-MAD-S 1.6 cooled 6 melts of about 100 atoms (starting temperature 2600 to 2900 K) at 29 to 32 K/ps, with its pressure corrected to DFT's, to 45% of their starting temperature, and then to 300 K in a few ps. VASP, in r²SCAN at one k-point, without spin, then relaxed each glass's atoms and volume at 0 K. So fast a quench leaves more disorder than a real glass has, and the composition may really crystallise or unmix.", "cell": "Number 1 of 6. One cell's values scatter about the glass's.", "atoms_in_the_cell": {"Cu": 10, "P": 19, "Ta": 19, "Zr": 50}, "structure": {"method": "A learned potential's quench, relaxed in r²SCAN by VASP.", "cubic_cell_side_angstrom": 12.33, "positions_angstrom": {"Cu": [[3.52, 8.13, 11.15], [4.67, 4.4, 2.32], [11.17, 4.94, 4.78], [5.89, 3.77, 5.11], [2.93, 10.69, 11.84], [3.27, 8.38, 3.9], [8.18, 7.27, 4.62], [11.36, 8.75, 7.05], [1.75, 8.75, 0.44], [10.74, 10.2, 3.62]], "P": [[5.35, 6.2, 8.73], [3.32, 1.92, 10.37], [10.83, 8.98, 10.75], [4.34, 11.9, 0.81], [0.86, 7.87, 8.19], [6.52, 1.6, 8.6], [0.35, 0.68, 7.99], [7.13, 10.5, 10.75], [9.43, 1.58, 4.91], [9.1, 11.37, 7.85], [6.65, 7.23, 1.51], [6.44, 10.65, 5.43], [11.17, 0.2, 11.53], [4.01, 0.54, 5.46], [0.07, 4.64, 9.77], [6.92, 1.96, 12.14], [4.21, 7.4, 5.57], [1.81, 3.55, 5.88], [9.76, 11.49, 1.97]], "Ta": [[10.1, 4.38, 8.1], [1.61, 3.37, 11.37], [1.36, 10.55, 7.65], [11.48, 0.61, 3.37], [7.9, 6.26, 9.25], [3.66, 10.53, 9.27], [3.69, 5.01, 12.12], [5.68, 6.51, 11.32], [12.24, 2.11, 0.86], [9.38, 6.72, 6.92], [3.14, 10.01, 2.11], [1.51, 8.14, 5.76], [10.26, 3.12, 2.94], [0.7, 2.99, 3.64], [2.04, 4.13, 1.69], [12.0, 5.43, 2.34], [5.82, 9.03, 3.53], [0.97, 7.98, 2.68], [5.85, 8.64, 9.68]], "Zr": [[1.48, 0.18, 10.49], [8.47, 7.37, 11.84], [11.11, 11.72, 6.11], [6.87, 4.55, 0.64], [8.5, 0.31, 10.27], [11.1, 7.61, 4.42], [1.03, 10.49, 4.18], [9.42, 1.58, 0.68], [6.0, 6.05, 3.92], [11.05, 7.73, 0.77], [8.66, 4.16, 5.23], [10.59, 4.66, 12.01], [3.87, 0.79, 8.02], [6.42, 1.26, 5.85], [3.87, 10.3, 5.98], [6.95, 4.19, 7.54], [2.06, 0.58, 2.15], [2.43, 5.9, 9.59], [5.07, 11.97, 3.31], [7.08, 11.93, 1.0], [6.46, 11.12, 8.06], [5.6, 9.44, 0.32], [11.06, 6.84, 9.49], [0.99, 6.25, 12.08], [9.08, 5.8, 2.4], [1.74, 3.0, 8.41], [3.91, 7.15, 1.63], [4.37, 2.18, 0.66], [9.02, 1.66, 7.58], [12.31, 11.0, 1.02], [3.47, 8.08, 8.05], [1.15, 9.2, 10.33], [1.5, 0.76, 5.59], [8.23, 3.42, 10.23], [0.36, 5.64, 6.93], [9.37, 10.47, 12.05], [11.24, 2.22, 9.92], [2.23, 5.71, 4.23], [3.88, 5.04, 6.82], [6.48, 7.75, 6.86], [5.25, 0.13, 10.73], [3.7, 2.73, 4.13], [4.99, 3.78, 9.87], [6.98, 2.44, 2.85], [8.53, 8.99, 2.35], [8.85, 9.56, 5.81], [11.22, 11.15, 9.3], [8.22, 11.86, 3.91], [8.77, 9.06, 9.02], [11.54, 2.56, 6.16]]}}, "density": {"method": "The volume that VASP's r²SCAN gave after the learned potential's quench.", "known_error": "Against 31 measured amorphous metals it was 3% high on average, and its root-mean-square error in a change was 9%.", "g_per_cm3": 8.17}, "resistivity": {"method": "Calculated by the Kubo–Greenwood formula, in r²SCAN without spin, by our plane-wave PAW DFT code, at 500 eV on a shifted 3×3×3 mesh. The formula's delta function is broadened to a half-width of 0.1 eV at 1/e of its height. The conductivity is averaged over the axes. The structure is VASP's relaxed one, with no thermal motion, so the temperature enters only by the Fermi function. Spin–orbit coupling, localisation beyond the cell, and a real sample's impurities, voids and surfaces are left out.", "known_error": "It narrowly missed our bar on 93 measured amorphous metals with under 40% of Mn, Fe and Co. It was about 10% low on average, and the root-mean-square error of the logarithm was 26% (32% among films), against 53% for one constant. By a split made afterwards, the 71 that are based on transition metals give 21% against 28%, with 83% of clearly different pairs in the right order, where our bar is 85%. All ten that measure over 300 µΩ cm came out at 0.4 to 0.7 of that. Only one of the 93 held nitrogen, and none was a boride or phosphide of an early transition metal.", "cautions": ["Some of these results are doubtful; see the notes after them."], "at_300_k_microohm_cm": 186.0, "at_other_broadenings_microohm_cm": {"0.05 eV": 193.0, "0.2 eV": 181.0, "0.4 eV": 174.0}, "notes_on_the_results": {"cautions": ["In this cell, the program found no broadening at which the conductivity is level at 300 K.", "Among the checked alloys that were calculated at 100 to 200 µΩ cm, one constant did as well as this method (22%), so a small difference from another such alloy may not be real."]}}, "density_of_states": {"method": "Our sums over the same levels, in r²SCAN without spin, by our plane-wave PAW DFT code, each broadened by exp(−x²/s²) with s = 0.15 eV, and counting both spins.", "known_error": "It wasn't checked against measurements. A measured Sommerfeld coefficient is larger than the bare one, by the electrons' coupling to vibrations and spins.", "at_the_fermi_level_per_ev_and_atom": 0.79}, "run_times": ["r²SCAN ground state and Kubo–Greenwood sums in our DFT code (98 atoms): 316 s on 16 vCPUs (AMD EPYC)."]}